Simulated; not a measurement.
{"formula": "La2Mg4IrAg", "space_group": "Amm2", "property": "Mössbauer parameters", "of": {"nucleus": "193Ir"}, "method": {"name": "r²SCAN", "program": "dft", "known_error": "These runs use's own PAW data, which differ from the ground state's."}, "notes": ["Spin–orbit coupling is left out, which can move the gradients at and beside Ir. In our tests it moved some heavy elements' by next to nothing, and Bi's in Bi₂Se₃ by over half."], "structure": {"cell": {"a": 8.39, "b": 4.378, "c": 10.465}, "sites": [["La", "2a", 0, 0, 0], ["La", "2b", 0.5, 0, 0.1194], ["Mg", "4c", 0.1863, 0, 0.7156], ["Mg", "4c", 0.2937, 0, 0.4058], ["Ir", "2a", 0, 0, 0.2802], ["Ag", "2b", 0.5, 0, 0.8328]], "relaxed_in": "r²SCAN", "starting_structure": "a calculated one from the Open Quantum Materials Database"}, "values": {"sites": {"Ir": {"isomer_shift_mm_per_s": 1.49, "quadrupole_splitting_mm_per_s": 5.08, "Vzz_1e21_V_per_m2": 30.4, "asymmetry": 0.72, "Vzz_axis": "along c (towards a neighbouring La)"}}}, "ground_state": {"method": "r²SCAN", "program": "dft", "energy_above_hull_meV_per_atom": 9, "magnetic_order": "none"}, "notes_on_the_results": {"notes": ["The parameters are for atoms at rest. Velocities are for the γ ray of 73 keV. The splitting has the sign of eQVzz, for the ground level's tabulated quadrupole moment Q of +751 mb (Stone, IAEA, INDC(NDS)-0833, 2021).", "By Löwdin's projections in the DFT code, Ir's d orbitals hold 8.52 electrons, and dxy + dx²−y² − (dxz + dyz)/2 − dz² is +0.08, with z along the axis of Vzz. These counts move charge from anions to cations, so they compare only between sites with like neighbours, and to about 0.03 electron. A positive imbalance makes Vzz more positive, but uneven p orbitals, which aren't counted, often outweigh it.", "The isomer shift is against Ir metal, from the density at the nucleus by a straight line that is fitted to the measured shifts of 7 sites. So few sites make the known error itself unsure, and five of them are complex ions, which we calculated in salts of our own choice."]}, "run_times": {"this_property": ["r²SCAN single point with electric field gradients (8 atoms, 2,000 k-points): 4.7 min on 4 vCPUs (Intel Xeon).", "r²SCAN single point with electric field gradients on a coarser k-mesh as a check (8 atoms, 1,024 k-points): 66 s on 4 vCPUs (Intel Xeon).", "r²SCAN single point (8 atoms, 480 k-points): 40 s on 4 vCPUs (AMD EPYC).", "Together these used 26 vCPU-minutes."]}}